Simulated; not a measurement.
{"material": "amorphous Ta₀.₇Mg₀.₃O₂.₀₅ on GaN", "family": "amorphous insulators on GaN and silicon carbide", "design": {"channel": "GaN", "host": "Ta", "guest": "Mg", "share": 0.3, "nitrogen": 0}, "what": "one periodic stack of amorphous Ta₀.₇Mg₀.₃O₂.₀₅ and GaN(0001), with two interfaces", "formula": "Ga120Mg11Ta26H18N120O85", "method": "Quenched from the melt with the learned potential PET-MAD, and partly relaxed in r²SCAN with the channel's inner planes held. The barriers use this stack's line-up, HSE06 edges for the channel, and dielectric-dependent PBE0 edges for the vibrating glass. The channel is two mirrored halves, whose backs are capped with hydrogen and face each other across a gap.", "check_against_measurements": {"summary": "Barriers for holes were compared with 18 photoemission values from three groups, mostly of simple oxides on GaN. A change of insulator within one group's values was 0.63 eV off, against 1.03 eV for predicting no change, but among the metal oxides alone it was hardly better than predicting no change. Barriers for electrons failed the same check (1.6 eV off, no better than no change), and oxynitrides, the interface's own dipole and the other properties are unchecked.", "properties": {"barrier for holes": {"bar": "missed, with an error in a change of 0.63 eV, where 0.5 was allowed and predicting no change gives 1.03", "least_change_taken_as_resolved": "0.65 eV"}}, "failed": {"barrier for electrons": "an error in a change of 1.63 eV, against a bar of 0.50 and 1.60 for predicting no change"}}, "known_limit": "Against 12 measured cases on GaN and SiC, ten of this method's conduction edges were within about 0.8 eV, as often high as low. MgO's was about 3 eV too low, and that of an oxide of Al and Ti 1.5 eV too high. So a change in the barrier for electrons between insulators was no better than predicting none.", "caveats": ["By our own rule, a cell is partly crystallised if its cations' strongest Bragg peak is over half a perfect crystal's. Glassy ones have 0.15 to 0.4 of it, and some lie between.", "The hybrid's gaps of these glasses can miss those of real films by about 2 eV either way. Silica's is 9.9 eV against a measured 8.9 (Afanas'ev and Stesmans, 2000), and MgO's barriers on GaN are 2.3 eV for holes and 0.1 for electrons, against a measured 1.2 and 2.8 (Supardan and colleagues, 2019)."], "against_photoemission": "This very pair wasn't compared. In the check's Ta₂O₅ on GaN, the insulator's conduction edge over the channel's valence edge is 0.78 eV above one group's measured value, and the barrier for holes is 0.44 eV above one group's measured value. This design may miss by another amount.", "quench_ps": 13.8, "partly_crystallised": false, "strongest_bragg_peak_of_the_cations": 0.363, "barriers_ev": {"electrons": 1.98, "holes": 0.832}, "r2scan_gap_at_one_k_point_ev": 2.129, "largest_force_left_ev_angstrom": 0.232, "structure_from_learned_potential": {"lattice_angstrom": [[9.567, 5.524, 0.0], [-9.567, 5.524, 0.0], [0.0, 0.0, 47.326]], "sites_fractional": [["Ga", 0.9997, 0.4994, 0.5912], ["Ga", 0.1664, 0.837, 0.5925], ["Ga", 0.0021, 0.9998, 0.5924], ["Ga", 0.1667, 0.3348, 0.5921], ["Ga", 0.3367, 0.6674, 0.5941], ["Ga", 0.3397, 0.1702, 0.5947], ["Ga", 0.4975, 0.4991, 0.5951], ["Ga", 0.6699, 0.8396, 0.5921], ["Ga", 0.5015, 0.9981, 0.5923], ["Ga", 0.6684, 0.3302, 0.5894], ["Ga", 0.8329, 0.6621, 0.595], ["Ga", 0.8367, 0.1707, 0.5912], ["N", 0.1696, 0.6694, 0.5807], ["N", 0.336, 0.0035, 0.5793], ["N", 0.172, 0.1679, 0.5807], ["N", 0.3352, 0.5015, 0.5798], ["N", 0.4995, 0.8318, 0.5791], ["N", 0.5015, 0.3359, 0.5799], ["N", 0.6664, 0.6665, 0.5819], ["N", 0.8385, 0.0038, 0.5781], ["N", 0.6663, 0.1615, 0.5782], ["N", 0.8342, 0.5007, 0.5781], ["N", 0.9962, 0.8297, 0.5799], ["N", 0.0022, 0.3355, 0.5776], ["Ga", 0.1677, 0.6673, 0.5385], ["Ga", 0.3339, 0.0011, 0.5382], ["Ga", 0.1677, 0.1667, 0.5385], ["Ga", 0.3341, 0.5007, 0.5384], ["Ga", 0.4997, 0.833, 0.538], ["Ga", 0.4992, 0.3337, 0.5382], ["Ga", 0.6667, 0.6662, 0.5391], ["Ga", 0.8342, 0.0006, 0.5375], ["Ga", 0.6666, 0.1652, 0.5372], ["Ga", 0.8339, 0.501, 0.5374], ["Ga", 0.9989, 0.8323, 0.5383], ["Ga", 0.0002, 0.3334, 0.5372], ["N", 0.0, 0.5, 0.5245], ["N", 0.1667, 0.8333, 0.5245], ["N", 0.0, 0.0, 0.5245], ["N", 0.1667, 0.3333, 0.5245], ["N", 0.3333, 0.6667, 0.5245], ["N", 0.3333, 0.1667, 0.5245], ["N", 0.5, 0.5, 0.5245], ["N", 0.6667, 0.8333, 0.5245], ["N", 0.5, 0.0, 0.5245], ["N", 0.6667, 0.3333, 0.5245], ["N", 0.8333, 0.6667, 0.5245], ["N", 0.8333, 0.1667, 0.5245], ["Ga", 0.0, 0.5, 0.4831], ["Ga", 0.1667, 0.8333, 0.4831], ["Ga", 0.0, 0.0, 0.4831], ["Ga", 0.1667, 0.3333, 0.4831], ["Ga", 0.3333, 0.6667, 0.4831], ["Ga", 0.3333, 0.1667, 0.4831], ["Ga", 0.5, 0.5, 0.4831], ["Ga", 0.6667, 0.8333, 0.4831], ["Ga", 0.5, 0.0, 0.4831], ["Ga", 0.6667, 0.3333, 0.4831], ["Ga", 0.8333, 0.6667, 0.4831], ["Ga", 0.8333, 0.1667, 0.4831], ["N", 0.1667, 0.6667, 0.4696], ["N", 0.3333, 1.0, 0.4696], ["N", 0.1667, 0.1667, 0.4696], ["N", 0.3333, 0.5, 0.4696], ["N", 0.5, 0.8333, 0.4696], ["N", 0.5, 0.3333, 0.4696], ["N", 0.6667, 0.6667, 0.4696], ["N", 0.8333, 1.0, 0.4696], ["N", 0.6667, 0.1667, 0.4696], ["N", 0.8333, 0.5, 0.4696], ["N", 0.0, 0.8333, 0.4696], ["N", 1.0, 0.3333, 0.4696], ["Ga", 0.1667, 0.6667, 0.4282], ["Ga", 0.3333, 1.0, 0.4282], ["Ga", 0.1667, 0.1667, 0.4282], ["Ga", 0.3333, 0.5, 0.4282], ["Ga", 0.5, 0.8333, 0.4282], ["Ga", 0.5, 0.3333, 0.4282], ["Ga", 0.6667, 0.6667, 0.4282], ["Ga", 0.8333, 1.0, 0.4282], ["Ga", 0.6667, 0.1667, 0.4282], ["Ga", 0.8333, 0.5, 0.4282], ["Ga", 0.0, 0.8333, 0.4282], ["Ga", 1.0, 0.3333, 0.4282], ["N", 0.0, 0.5, 0.4147], ["N", 0.1667, 0.8333, 0.4147], ["N", 0.0, 0.0, 0.4147], ["N", 0.1667, 0.3333, 0.4147], ["N", 0.3333, 0.6667, 0.4147], ["N", 0.3333, 0.1667, 0.4147], ["N", 0.5, 0.5, 0.4147], ["N", 0.6667, 0.8333, 0.4147], ["N", 0.5, 0.0, 0.4147], ["N", 0.6667, 0.3333, 0.4147], ["N", 0.8333, 0.6667, 0.4147], ["N", 0.8333, 0.1667, 0.4147], ["Ga", 0.0, 0.5, 0.3733], ["Ga", 0.1667, 0.8333, 0.3733], ["Ga", 0.0, 0.0, 0.3733], ["Ga", 0.1667, 0.3333, 0.3733], ["Ga", 0.3333, 0.6667, 0.3733], ["Ga", 0.3333, 0.1667, 0.3733], ["Ga", 0.5, 0.5, 0.3733], ["Ga", 0.6667, 0.8333, 0.3733], ["Ga", 0.5, 0.0, 0.3733], ["Ga", 0.6667, 0.3333, 0.3733], ["Ga", 0.8333, 0.6667, 0.3733], ["Ga", 0.8333, 0.1667, 0.3733], ["N", 0.1667, 0.6667, 0.3598], ["N", 0.3333, 1.0, 0.3598], ["N", 0.1667, 0.1667, 0.3598], ["N", 0.3333, 0.5, 0.3598], ["N", 0.5, 0.8333, 0.3598], ["N", 0.5, 0.3333, 0.3598], ["N", 0.6667, 0.6667, 0.3598], ["N", 0.8333, 1.0, 0.3598], ["N", 0.6667, 0.1667, 0.3598], ["N", 0.8333, 0.5, 0.3598], ["N", 0.0, 0.8333, 0.3598], ["N", 1.0, 0.3333, 0.3598], ["H", 0.3333, 1.0, 0.3383], ["H", 0.1667, 0.1667, 0.3383], ["H", 0.3333, 0.5, 0.3383], ["H", 0.5, 0.8333, 0.3383], ["H", 0.6667, 0.6667, 0.3383], ["H", 0.6667, 0.1667, 0.3383], ["H", 0.8333, 0.5, 0.3383], ["H", 0.0, 0.8333, 0.3383], ["H", 1.0, 0.3333, 0.3383], ["Ga", 0.0028, 0.5007, 0.9984], ["Ga", 0.1636, 0.83, 0.0002], ["Ga", 0.9986, 0.9988, 0.0006], ["Ga", 0.166, 0.335, 0.9993], ["Ga", 0.3335, 0.6689, 0.9995], ["Ga", 0.3338, 0.1629, 0.9988], ["Ga", 0.4963, 0.5007, 0.0013], ["Ga", 0.6616, 0.8285, 0.0007], ["Ga", 0.5009, 0.9958, 0.0026], ["Ga", 0.6661, 0.3344, 0.0072], ["Ga", 0.8255, 0.6653, 0.0004], ["Ga", 0.8309, 0.1645, 0.9996], ["N", 0.1658, 0.6669, 0.0139], ["N", 0.3322, 0.9969, 0.0135], ["N", 0.1691, 0.1682, 0.0125], ["N", 0.3281, 0.4989, 0.0135], ["N", 0.4979, 0.8288, 0.0156], ["N", 0.4965, 0.3303, 0.0136], ["N", 0.6637, 0.6644, 0.0153], ["N", 0.8304, 0.9979, 0.0132], ["N", 0.6682, 0.1684, 0.0142], ["N", 0.8346, 0.5013, 0.0133], ["N", 0.9965, 0.8313, 0.0132], ["N", 0.9981, 0.332, 0.013], ["Ga", 0.1673, 0.667, 0.0547], ["Ga", 0.3328, 0.9993, 0.0548], ["Ga", 0.1673, 0.1675, 0.0543], ["Ga", 0.3321, 0.5002, 0.0547], ["Ga", 0.4995, 0.8315, 0.0557], ["Ga", 0.4977, 0.3328, 0.0556], ["Ga", 0.6666, 0.6669, 0.0555], ["Ga", 0.8326, 0.9993, 0.0546], ["Ga", 0.6675, 0.1656, 0.0559], ["Ga", 0.836, 0.5022, 0.0553], ["Ga", 0.9998, 0.8332, 0.0547], ["Ga", 0.0002, 0.3336, 0.0543], ["N", 0.0, 0.5, 0.0684], ["N", 0.1667, 0.8333, 0.0684], ["N", 0.0, 0.0, 0.0684], ["N", 0.1667, 0.3333, 0.0684], ["N", 0.3333, 0.6667, 0.0684], ["N", 0.3333, 0.1667, 0.0684], ["N", 0.5, 0.5, 0.0684], ["N", 0.6667, 0.8333, 0.0684], ["N", 0.5, 0.0, 0.0684], ["N", 0.6667, 0.3333, 0.0684], ["N", 0.8333, 0.6667, 0.0684], ["N", 0.8333, 0.1667, 0.0684], ["Ga", 0.0, 0.5, 0.1098], ["Ga", 0.1667, 0.8333, 0.1098], ["Ga", 0.0, 0.0, 0.1098], ["Ga", 0.1667, 0.3333, 0.1098], ["Ga", 0.3333, 0.6667, 0.1098], ["Ga", 0.3333, 0.1667, 0.1098], ["Ga", 0.5, 0.5, 0.1098], ["Ga", 0.6667, 0.8333, 0.1098], ["Ga", 0.5, 0.0, 0.1098], ["Ga", 0.6667, 0.3333, 0.1098], ["Ga", 0.8333, 0.6667, 0.1098], ["Ga", 0.8333, 0.1667, 0.1098], ["N", 0.1667, 0.6667, 0.1233], ["N", 0.3333, 1.0, 0.1233], ["N", 0.1667, 0.1667, 0.1233], ["N", 0.3333, 0.5, 0.1233], ["N", 0.5, 0.8333, 0.1233], ["N", 0.5, 0.3333, 0.1233], ["N", 0.6667, 0.6667, 0.1233], ["N", 0.8333, 1.0, 0.1233], ["N", 0.6667, 0.1667, 0.1233], ["N", 0.8333, 0.5, 0.1233], ["N", 0.0, 0.8333, 0.1233], ["N", 1.0, 0.3333, 0.1233], ["Ga", 0.1667, 0.6667, 0.1646], ["Ga", 0.3333, 1.0, 0.1646], ["Ga", 0.1667, 0.1667, 0.1646], ["Ga", 0.3333, 0.5, 0.1646], ["Ga", 0.5, 0.8333, 0.1646], ["Ga", 0.5, 0.3333, 0.1646], ["Ga", 0.6667, 0.6667, 0.1646], ["Ga", 0.8333, 1.0, 0.1646], ["Ga", 0.6667, 0.1667, 0.1646], ["Ga", 0.8333, 0.5, 0.1646], ["Ga", 0.0, 0.8333, 0.1646], ["Ga", 1.0, 0.3333, 0.1646], ["N", 0.0, 0.5, 0.1782], ["N", 0.1667, 0.8333, 0.1782], ["N", 0.0, 0.0, 0.1782], ["N", 0.1667, 0.3333, 0.1782], ["N", 0.3333, 0.6667, 0.1782], ["N", 0.3333, 0.1667, 0.1782], ["N", 0.5, 0.5, 0.1782], ["N", 0.6667, 0.8333, 0.1782], ["N", 0.5, 0.0, 0.1782], ["N", 0.6667, 0.3333, 0.1782], ["N", 0.8333, 0.6667, 0.1782], ["N", 0.8333, 0.1667, 0.1782], ["Ga", 0.0, 0.5, 0.2195], ["Ga", 0.1667, 0.8333, 0.2195], ["Ga", 0.0, 0.0, 0.2195], ["Ga", 0.1667, 0.3333, 0.2195], ["Ga", 0.3333, 0.6667, 0.2195], ["Ga", 0.3333, 0.1667, 0.2195], ["Ga", 0.5, 0.5, 0.2195], ["Ga", 0.6667, 0.8333, 0.2195], ["Ga", 0.5, 0.0, 0.2195], ["Ga", 0.6667, 0.3333, 0.2195], ["Ga", 0.8333, 0.6667, 0.2195], ["Ga", 0.8333, 0.1667, 0.2195], ["N", 0.1667, 0.6667, 0.233], ["N", 0.3333, 1.0, 0.233], ["N", 0.1667, 0.1667, 0.233], ["N", 0.3333, 0.5, 0.233], ["N", 0.5, 0.8333, 0.233], ["N", 0.5, 0.3333, 0.233], ["N", 0.6667, 0.6667, 0.233], ["N", 0.8333, 1.0, 0.233], ["N", 0.6667, 0.1667, 0.233], ["N", 0.8333, 0.5, 0.233], ["N", 0.0, 0.8333, 0.233], ["N", 1.0, 0.3333, 0.233], ["H", 0.3333, 1.0, 0.2546], ["H", 0.1667, 0.1667, 0.2546], ["H", 0.3333, 0.5, 0.2546], ["H", 0.5, 0.8333, 0.2546], ["H", 0.6667, 0.6667, 0.2546], ["H", 0.6667, 0.1667, 0.2546], ["H", 0.8333, 0.5, 0.2546], ["H", 0.0, 0.8333, 0.2546], ["H", 1.0, 0.3333, 0.2546], ["O", 0.4285, 0.6141, 0.7569], ["O", 0.497, 0.1691, 0.7924], ["O", 0.8615, 0.1879, 0.6304], ["Ta", 0.2294, 0.0065, 0.8688], ["Mg", 0.3139, 0.9956, 0.7963], ["Ta", 0.4898, 0.347, 0.8889], ["O", 0.6706, 0.5236, 0.7535], ["O", 0.8185, 0.135, 0.7794], ["Ta", 0.8123, 0.6101, 0.7808], ["O", 0.8261, 0.6167, 0.6334], ["O", 0.1321, 0.2981, 0.7928], ["O", 0.5486, 0.877, 0.7458], ["Mg", 0.1994, 0.8323, 0.7116], ["Mg", 0.1793, 0.5321, 0.9399], ["O", 0.3651, 0.4045, 0.8858], ["O", 0.3583, 0.9489, 0.7441], ["O", 0.6289, 0.051, 0.7006], ["Ta", 0.6314, 0.1081, 0.7915], ["O", 0.2712, 0.2195, 0.6829], ["O", 0.0114, 0.027, 0.9615], ["O", 0.6474, 0.9454, 0.9136], ["O", 0.1216, 0.0684, 0.7327], ["O", 0.1914, 0.5507, 0.8976], ["O", 0.2613, 0.7934, 0.673], ["Ta", 0.9993, 0.1658, 0.9427], ["O", 0.0072, 0.7296, 0.8148], ["O", 0.0194, 0.5249, 0.9608], ["Mg", 0.3762, 0.5856, 0.8813], ["Mg", 0.556, 0.5825, 0.7317], ["Mg", 0.7628, 0.3826, 0.8374], ["O", 0.465, 0.4684, 0.6344], ["O", 0.4548, 0.2327, 0.7267], ["O", 0.1453, 0.0046, 0.7979], ["Ta", 0.5083, 0.8489, 0.9396], ["O", 0.147, 0.3353, 0.958], ["O", 0.8041, 0.6537, 0.9615], ["Ta", 0.0871, 0.6206, 0.8775], ["Ta", 0.3373, 0.9953, 0.6503], ["Ta", 0.0234, 0.3594, 0.6552], ["O", 0.6234, 0.3933, 0.6741], ["O", 0.7381, 0.2021, 0.8236], ["O", 0.7636, 0.7702, 0.912], ["Ta", 0.2676, 0.9822, 0.9355], ["O", 0.4286, 0.4915, 0.8124], ["Mg", 0.9686, 0.6561, 0.9439], ["O", 0.48, 0.7933, 0.8695], ["O", 0.2533, 0.6951, 0.7268], ["O", 0.5013, 0.7511, 0.692], ["O", 0.4998, 0.6731, 0.9177], ["O", 0.1587, 0.3291, 0.7275], ["O", 0.6876, 0.3112, 0.6274], ["O", 0.3438, 0.1351, 0.9604], ["O", 0.4779, 0.9873, 0.6317], ["Ta", 0.5027, 0.0908, 0.7233], ["O", 0.3722, 0.9, 0.9244], ["O", 0.012, 0.8111, 0.7112], ["O", 0.7751, 0.7246, 0.8095], ["Ta", 0.9309, 0.8919, 0.7316], ["O", 0.5525, 0.988, 0.9668], ["O", 0.98, 0.4153, 0.8044], ["O", 0.2172, 0.6619, 0.838], ["O", 0.1749, 0.8824, 0.6303], ["O", 0.3717, 0.1753, 0.6355], ["Ta", 0.9768, 0.8906, 0.8135], ["O", 0.7874, 0.9128, 0.6814], ["Ta", 0.9981, 0.1025, 0.8629], ["Ta", 0.314, 0.453, 0.7828], ["Ta", 0.6406, 0.6323, 0.9382], ["Mg", 0.9639, 0.2193, 0.7184], ["O", 0.9587, 0.5833, 0.7712], ["O", 0.1911, 0.8182, 0.8772], ["O", 0.8537, 0.0282, 0.7297], ["O", 0.6021, 0.3871, 0.8574], ["O", 0.5065, 0.9265, 0.8027], ["O", 0.1481, 0.3494, 0.63], ["Ta", 0.3524, 0.7489, 0.7592], ["Ta", 0.4437, 0.3658, 0.6669], ["O", 0.9713, 0.6066, 0.9061], ["O", 0.3592, 0.6729, 0.6334], ["O", 0.9938, 0.2575, 0.8495], ["O", 0.3917, 0.1439, 0.8946], ["O", 0.8897, 0.4006, 0.6783], ["O", 0.9606, 0.1923, 0.6774], ["Ta", 0.092, 0.6174, 0.8067], ["O", 0.8073, 0.9591, 0.8667], ["O", 0.3674, 0.0333, 0.6898], ["O", 0.7083, 0.4612, 0.8058], ["O", 0.4446, 0.4635, 0.6991], ["O", 0.9253, 0.8277, 0.7678], ["O", 0.18, 0.494, 0.6777], ["O", 0.6905, 0.8967, 0.6289], ["O", 0.6428, 0.1847, 0.7512], ["Ta", 0.8496, 0.0203, 0.6491], ["O", 0.0255, 0.9186, 0.8536], ["O", 0.3701, 0.346, 0.7592], ["O", 0.5001, 0.5031, 0.9638], ["O", 0.1416, 0.9771, 0.9099], ["O", 0.9865, 0.9999, 0.6315], ["Mg", 0.5456, 0.3239, 0.7653], ["O", 0.3384, 0.6841, 0.9608], ["Ta", 0.6634, 0.9033, 0.7133], ["Ta", 0.2658, 0.2467, 0.7232], ["Mg", 0.3948, 0.8476, 0.8403], ["O", 0.1433, 0.8372, 0.9607], ["O", 0.9976, 0.1533, 0.9035], ["Ta", 0.7926, 0.4515, 0.6519], ["O", 0.5992, 0.6442, 0.8649], ["O", 0.6094, 0.4656, 0.9173], ["O", 0.7257, 0.7674, 0.7264], ["O", 0.3367, 0.9981, 0.8395], ["O", 0.2401, 0.7923, 0.7863], ["O", 0.9529, 0.5221, 0.8494], ["O", 0.9772, 0.4776, 0.6301], ["Mg", 0.6145, 0.5538, 0.8312], ["Ta", 0.6525, 0.8106, 0.8842], ["O", 0.1932, 0.1594, 0.8618], ["Ta", 0.9505, 0.2342, 0.8079], ["Ta", 0.3317, 0.6745, 0.6715], ["O", 0.8518, 0.1668, 0.9603], ["O", 0.2292, 0.5748, 0.7837], ["O", 0.6366, 0.7933, 0.9627], ["O", 0.9422, 0.0494, 0.8202]]}, "structure_after_r2scan": {"lattice_angstrom": [[9.567, 5.524, 0.0], [-9.567, 5.524, 0.0], [0.0, 0.0, 47.326]], "sites_fractional": [["Ga", 0.9997, 0.4993, 0.5914], ["Ga", 0.1678, 0.837, 0.5923], ["Ga", 0.0026, 0.0016, 0.5923], ["Ga", 0.1665, 0.3357, 0.5928], ["Ga", 0.3371, 0.669, 0.5954], ["Ga", 0.338, 0.1696, 0.5928], ["Ga", 0.4973, 0.4949, 0.5966], ["Ga", 0.6706, 0.8395, 0.5932], ["Ga", 0.5028, 0.9996, 0.59], ["Ga", 0.6688, 0.3323, 0.5903], ["Ga", 0.8349, 0.6642, 0.5948], ["Ga", 0.8376, 0.1711, 0.592], ["N", 0.1703, 0.6691, 0.5807], ["N", 0.3358, 0.0031, 0.5781], ["N", 0.1709, 0.1694, 0.5801], ["N", 0.337, 0.503, 0.5809], ["N", 0.5007, 0.8311, 0.5792], ["N", 0.5023, 0.336, 0.5793], ["N", 0.6656, 0.6656, 0.5825], ["N", 0.8377, 0.0038, 0.5783], ["N", 0.6695, 0.1658, 0.5783], ["N", 0.8346, 0.5015, 0.5781], ["N", 0.9982, 0.8321, 0.5798], ["N", 0.0021, 0.3354, 0.5778], ["Ga", 0.1679, 0.6671, 0.5387], ["Ga", 0.3334, 0.0008, 0.5376], ["Ga", 0.1673, 0.1672, 0.5384], ["Ga", 0.3346, 0.5009, 0.5391], ["Ga", 0.4998, 0.8321, 0.5381], ["Ga", 0.4999, 0.3342, 0.5382], ["Ga", 0.6662, 0.6658, 0.5396], ["Ga", 0.8338, 0.0006, 0.5378], ["Ga", 0.6676, 0.1666, 0.5374], ["Ga", 0.8338, 0.5009, 0.5376], ["Ga", 0.9991, 0.8327, 0.5384], ["Ga", 0.0002, 0.3334, 0.5374], ["N", 0.0, 0.5, 0.5245], ["N", 0.1667, 0.8333, 0.5245], ["N", 0.0, 0.0, 0.5245], ["N", 0.1667, 0.3333, 0.5245], ["N", 0.3333, 0.6667, 0.5245], ["N", 0.3333, 0.1667, 0.5245], ["N", 0.5, 0.5, 0.5245], ["N", 0.6667, 0.8333, 0.5245], ["N", 0.5, 0.0, 0.5245], ["N", 0.6667, 0.3333, 0.5245], ["N", 0.8333, 0.6667, 0.5245], ["N", 0.8333, 0.1667, 0.5245], ["Ga", 0.0, 0.5, 0.4831], ["Ga", 0.1667, 0.8333, 0.4831], ["Ga", 0.0, 0.0, 0.4831], ["Ga", 0.1667, 0.3333, 0.4831], ["Ga", 0.3333, 0.6667, 0.4831], ["Ga", 0.3333, 0.1667, 0.4831], ["Ga", 0.5, 0.5, 0.4831], ["Ga", 0.6667, 0.8333, 0.4831], ["Ga", 0.5, 0.0, 0.4831], ["Ga", 0.6667, 0.3333, 0.4831], ["Ga", 0.8333, 0.6667, 0.4831], ["Ga", 0.8333, 0.1667, 0.4831], ["N", 0.1667, 0.6667, 0.4696], ["N", 0.3333, 1.0, 0.4696], ["N", 0.1667, 0.1667, 0.4696], ["N", 0.3333, 0.5, 0.4696], ["N", 0.5, 0.8333, 0.4696], ["N", 0.5, 0.3333, 0.4696], ["N", 0.6667, 0.6667, 0.4696], ["N", 0.8333, 1.0, 0.4696], ["N", 0.6667, 0.1667, 0.4696], ["N", 0.8333, 0.5, 0.4696], ["N", 0.0, 0.8333, 0.4696], ["N", 1.0, 0.3333, 0.4696], ["Ga", 0.1667, 0.6667, 0.4282], ["Ga", 0.3333, 1.0, 0.4282], ["Ga", 0.1667, 0.1667, 0.4282], ["Ga", 0.3333, 0.5, 0.4282], ["Ga", 0.5, 0.8333, 0.4282], ["Ga", 0.5, 0.3333, 0.4282], ["Ga", 0.6667, 0.6667, 0.4282], ["Ga", 0.8333, 1.0, 0.4282], ["Ga", 0.6667, 0.1667, 0.4282], ["Ga", 0.8333, 0.5, 0.4282], ["Ga", 0.0, 0.8333, 0.4282], ["Ga", 1.0, 0.3333, 0.4282], ["N", 0.0, 0.5, 0.4147], ["N", 0.1667, 0.8333, 0.4147], ["N", 0.0, 0.0, 0.4147], ["N", 0.1667, 0.3333, 0.4147], ["N", 0.3333, 0.6667, 0.4147], ["N", 0.3333, 0.1667, 0.4147], ["N", 0.5, 0.5, 0.4147], ["N", 0.6667, 0.8333, 0.4147], ["N", 0.5, 0.0, 0.4147], ["N", 0.6667, 0.3333, 0.4147], ["N", 0.8333, 0.6667, 0.4147], ["N", 0.8333, 0.1667, 0.4147], ["Ga", 0.0, 0.5, 0.3733], ["Ga", 0.1667, 0.8333, 0.3733], ["Ga", 0.0, 0.0, 0.3733], ["Ga", 0.1667, 0.3333, 0.3733], ["Ga", 0.3333, 0.6667, 0.3733], ["Ga", 0.3333, 0.1667, 0.3733], ["Ga", 0.5, 0.5, 0.3733], ["Ga", 0.6667, 0.8333, 0.3733], ["Ga", 0.5, 0.0, 0.3733], ["Ga", 0.6667, 0.3333, 0.3733], ["Ga", 0.8333, 0.6667, 0.3733], ["Ga", 0.8333, 0.1667, 0.3733], ["N", 0.1667, 0.6667, 0.3598], ["N", 0.3333, 1.0, 0.3598], ["N", 0.1667, 0.1667, 0.3598], ["N", 0.3333, 0.5, 0.3598], ["N", 0.5, 0.8333, 0.3598], ["N", 0.5, 0.3333, 0.3598], ["N", 0.6667, 0.6667, 0.3598], ["N", 0.8333, 1.0, 0.3598], ["N", 0.6667, 0.1667, 0.3598], ["N", 0.8333, 0.5, 0.3598], ["N", 0.0, 0.8333, 0.3598], ["N", 1.0, 0.3333, 0.3598], ["H", 0.3333, 1.0, 0.3383], ["H", 0.1667, 0.1667, 0.3383], ["H", 0.3333, 0.5, 0.3383], ["H", 0.5, 0.8333, 0.3383], ["H", 0.6667, 0.6667, 0.3383], ["H", 0.6667, 0.1667, 0.3383], ["H", 0.8333, 0.5, 0.3383], ["H", 0.0, 0.8333, 0.3383], ["H", 1.0, 0.3333, 0.3383], ["Ga", 0.0016, 0.5016, 0.9988], ["Ga", 0.1652, 0.8321, 0.9998], ["Ga", 0.9983, 0.9986, 0.0001], ["Ga", 0.1647, 0.3341, 0.9984], ["Ga", 0.3323, 0.6683, 0.9988], ["Ga", 0.3336, 0.1627, 0.998], ["Ga", 0.4956, 0.5, 0.001], ["Ga", 0.6605, 0.8277, 0.9999], ["Ga", 0.4995, 0.9956, 0.0016], ["Ga", 0.6653, 0.3339, 0.0065], ["Ga", 0.8243, 0.6651, 0.0001], ["Ga", 0.8314, 0.1645, 0.9991], ["N", 0.1665, 0.6682, 0.0138], ["N", 0.3327, 0.9981, 0.0135], ["N", 0.1686, 0.1681, 0.0121], ["N", 0.3271, 0.4983, 0.0131], ["N", 0.4976, 0.8293, 0.0149], ["N", 0.496, 0.3299, 0.0135], ["N", 0.6627, 0.6646, 0.015], ["N", 0.8297, 0.9972, 0.0129], ["N", 0.6676, 0.1673, 0.0135], ["N", 0.833, 0.5012, 0.0134], ["N", 0.9963, 0.8313, 0.0129], ["N", 0.9977, 0.332, 0.0128], ["Ga", 0.1676, 0.6674, 0.0545], ["Ga", 0.3328, 0.9995, 0.0546], ["Ga", 0.1673, 0.1677, 0.054], ["Ga", 0.3316, 0.5001, 0.0544], ["Ga", 0.4993, 0.8316, 0.0551], ["Ga", 0.4976, 0.3327, 0.0553], ["Ga", 0.6665, 0.6671, 0.0553], ["Ga", 0.8325, 0.9991, 0.0543], ["Ga", 0.6673, 0.1653, 0.0555], ["Ga", 0.8355, 0.5021, 0.0552], ["Ga", 0.9998, 0.8332, 0.0545], ["Ga", 0.0002, 0.3335, 0.0541], ["N", 0.0, 0.5, 0.0684], ["N", 0.1667, 0.8333, 0.0684], ["N", 0.0, 0.0, 0.0684], ["N", 0.1667, 0.3333, 0.0684], ["N", 0.3333, 0.6667, 0.0684], ["N", 0.3333, 0.1667, 0.0684], ["N", 0.5, 0.5, 0.0684], ["N", 0.6667, 0.8333, 0.0684], ["N", 0.5, 0.0, 0.0684], ["N", 0.6667, 0.3333, 0.0684], ["N", 0.8333, 0.6667, 0.0684], ["N", 0.8333, 0.1667, 0.0684], ["Ga", 0.0, 0.5, 0.1098], ["Ga", 0.1667, 0.8333, 0.1098], ["Ga", 0.0, 0.0, 0.1098], ["Ga", 0.1667, 0.3333, 0.1098], ["Ga", 0.3333, 0.6667, 0.1098], ["Ga", 0.3333, 0.1667, 0.1098], ["Ga", 0.5, 0.5, 0.1098], ["Ga", 0.6667, 0.8333, 0.1098], ["Ga", 0.5, 0.0, 0.1098], ["Ga", 0.6667, 0.3333, 0.1098], ["Ga", 0.8333, 0.6667, 0.1098], ["Ga", 0.8333, 0.1667, 0.1098], ["N", 0.1667, 0.6667, 0.1233], ["N", 0.3333, 1.0, 0.1233], ["N", 0.1667, 0.1667, 0.1233], ["N", 0.3333, 0.5, 0.1233], ["N", 0.5, 0.8333, 0.1233], ["N", 0.5, 0.3333, 0.1233], ["N", 0.6667, 0.6667, 0.1233], ["N", 0.8333, 1.0, 0.1233], ["N", 0.6667, 0.1667, 0.1233], ["N", 0.8333, 0.5, 0.1233], ["N", 0.0, 0.8333, 0.1233], ["N", 1.0, 0.3333, 0.1233], ["Ga", 0.1667, 0.6667, 0.1646], ["Ga", 0.3333, 1.0, 0.1646], ["Ga", 0.1667, 0.1667, 0.1646], ["Ga", 0.3333, 0.5, 0.1646], ["Ga", 0.5, 0.8333, 0.1646], ["Ga", 0.5, 0.3333, 0.1646], ["Ga", 0.6667, 0.6667, 0.1646], ["Ga", 0.8333, 1.0, 0.1646], ["Ga", 0.6667, 0.1667, 0.1646], ["Ga", 0.8333, 0.5, 0.1646], ["Ga", 0.0, 0.8333, 0.1646], ["Ga", 1.0, 0.3333, 0.1646], ["N", 0.0, 0.5, 0.1782], ["N", 0.1667, 0.8333, 0.1782], ["N", 0.0, 0.0, 0.1782], ["N", 0.1667, 0.3333, 0.1782], ["N", 0.3333, 0.6667, 0.1782], ["N", 0.3333, 0.1667, 0.1782], ["N", 0.5, 0.5, 0.1782], ["N", 0.6667, 0.8333, 0.1782], ["N", 0.5, 0.0, 0.1782], ["N", 0.6667, 0.3333, 0.1782], ["N", 0.8333, 0.6667, 0.1782], ["N", 0.8333, 0.1667, 0.1782], ["Ga", 0.0, 0.5, 0.2195], ["Ga", 0.1667, 0.8333, 0.2195], ["Ga", 0.0, 0.0, 0.2195], ["Ga", 0.1667, 0.3333, 0.2195], ["Ga", 0.3333, 0.6667, 0.2195], ["Ga", 0.3333, 0.1667, 0.2195], ["Ga", 0.5, 0.5, 0.2195], ["Ga", 0.6667, 0.8333, 0.2195], ["Ga", 0.5, 0.0, 0.2195], ["Ga", 0.6667, 0.3333, 0.2195], ["Ga", 0.8333, 0.6667, 0.2195], ["Ga", 0.8333, 0.1667, 0.2195], ["N", 0.1667, 0.6667, 0.233], ["N", 0.3333, 1.0, 0.233], ["N", 0.1667, 0.1667, 0.233], ["N", 0.3333, 0.5, 0.233], ["N", 0.5, 0.8333, 0.233], ["N", 0.5, 0.3333, 0.233], ["N", 0.6667, 0.6667, 0.233], ["N", 0.8333, 1.0, 0.233], ["N", 0.6667, 0.1667, 0.233], ["N", 0.8333, 0.5, 0.233], ["N", 0.0, 0.8333, 0.233], ["N", 1.0, 0.3333, 0.233], ["H", 0.3333, 1.0, 0.2546], ["H", 0.1667, 0.1667, 0.2546], ["H", 0.3333, 0.5, 0.2546], ["H", 0.5, 0.8333, 0.2546], ["H", 0.6667, 0.6667, 0.2546], ["H", 0.6667, 0.1667, 0.2546], ["H", 0.8333, 0.5, 0.2546], ["H", 0.0, 0.8333, 0.2546], ["H", 1.0, 0.3333, 0.2546], ["O", 0.4288, 0.6049, 0.7525], ["O", 0.499, 0.1599, 0.7898], ["O", 0.8585, 0.1862, 0.6312], ["Ta", 0.2165, 0.9921, 0.8682], ["Mg", 0.3155, 0.994, 0.7974], ["Ta", 0.4839, 0.3397, 0.8878], ["O", 0.6692, 0.5121, 0.7518], ["O", 0.8269, 0.1449, 0.7766], ["Ta", 0.8131, 0.6034, 0.7785], ["O", 0.8377, 0.6291, 0.633], ["O", 0.1326, 0.3001, 0.7921], ["O", 0.5532, 0.8729, 0.7457], ["Mg", 0.1792, 0.8044, 0.7126], ["Mg", 0.1671, 0.5292, 0.9397], ["O", 0.3649, 0.4025, 0.883], ["O", 0.3598, 0.9353, 0.7322], ["O", 0.6276, 0.0302, 0.6969], ["Ta", 0.6329, 0.099, 0.7888], ["O", 0.2606, 0.1979, 0.681], ["O", 0.0091, 0.0253, 0.9611], ["O", 0.6358, 0.938, 0.9119], ["O", 0.1115, 0.0572, 0.7287], ["O", 0.1779, 0.539, 0.8976], ["O", 0.2988, 0.84, 0.6767], ["Ta", 0.9932, 0.1605, 0.9418], ["O", 0.0029, 0.7193, 0.8115], ["O", 0.0144, 0.5283, 0.9614], ["Mg", 0.3586, 0.5748, 0.8825], ["Mg", 0.5559, 0.5665, 0.7274], ["Mg", 0.7475, 0.3669, 0.8367], ["O", 0.4679, 0.4471, 0.6354], ["O", 0.4339, 0.2099, 0.7276], ["O", 0.1429, 0.9948, 0.7958], ["Ta", 0.502, 0.8433, 0.9384], ["O", 0.1394, 0.3315, 0.9574], ["O", 0.8025, 0.6555, 0.9613], ["Ta", 0.0667, 0.6034, 0.8777], ["Ta", 0.3544, 0.0023, 0.6488], ["Ta", 0.0203, 0.361, 0.6561], ["O", 0.6449, 0.4286, 0.6771], ["O", 0.7389, 0.1979, 0.8207], ["O", 0.7604, 0.7701, 0.912], ["Ta", 0.2762, 0.9857, 0.9339], ["O", 0.4317, 0.4932, 0.8094], ["Mg", 0.9745, 0.6694, 0.9447], ["O", 0.4703, 0.771, 0.8678], ["O", 0.2569, 0.6781, 0.7205], ["O", 0.5041, 0.7329, 0.6913], ["O", 0.4954, 0.6647, 0.9167], ["O", 0.1579, 0.3248, 0.7282], ["O", 0.6789, 0.3235, 0.6289], ["O", 0.3455, 0.1364, 0.9599], ["O", 0.4892, 0.9951, 0.629], ["Ta", 0.5101, 0.094, 0.7177], ["O", 0.3603, 0.884, 0.9215], ["O", 0.0011, 0.791, 0.708], ["O", 0.7742, 0.7216, 0.806], ["Ta", 0.9294, 0.8815, 0.7283], ["O", 0.5331, 0.9843, 0.9647], ["O", 0.9862, 0.4233, 0.8048], ["O", 0.2014, 0.6569, 0.8346], ["O", 0.1888, 0.8806, 0.63], ["O", 0.3647, 0.1703, 0.6322], ["Ta", 0.9718, 0.8858, 0.8111], ["O", 0.807, 0.9109, 0.6825], ["Ta", 0.9905, 0.0951, 0.8616], ["Ta", 0.3143, 0.4476, 0.78], ["Ta", 0.6372, 0.6277, 0.9374], ["Mg", 0.9612, 0.2115, 0.7213], ["O", 0.9611, 0.5794, 0.7667], ["O", 0.1655, 0.8021, 0.8732], ["O", 0.8472, 0.0172, 0.7305], ["O", 0.5848, 0.3703, 0.8552], ["O", 0.5124, 0.9244, 0.8033], ["O", 0.1438, 0.3504, 0.6303], ["Ta", 0.357, 0.7396, 0.7536], ["Ta", 0.4482, 0.3325, 0.6664], ["O", 0.9723, 0.6099, 0.9081], ["O", 0.3551, 0.6853, 0.6351], ["O", 0.9896, 0.2521, 0.8483], ["O", 0.3834, 0.1366, 0.8957], ["O", 0.8913, 0.4062, 0.6782], ["O", 0.9586, 0.1946, 0.6788], ["Ta", 0.1009, 0.6231, 0.8004], ["O", 0.7987, 0.9533, 0.8649], ["O", 0.4666, 0.1411, 0.6787], ["O", 0.7126, 0.4585, 0.8045], ["O", 0.4281, 0.4263, 0.6992], ["O", 0.9276, 0.8191, 0.7646], ["O", 0.1788, 0.5054, 0.6766], ["O", 0.6968, 0.8946, 0.6302], ["O", 0.6411, 0.1742, 0.7469], ["Ta", 0.8553, 0.0221, 0.6503], ["O", 0.018, 0.9114, 0.8512], ["O", 0.3678, 0.3375, 0.7582], ["O", 0.5003, 0.4988, 0.9635], ["O", 0.1373, 0.9618, 0.9097], ["O", 0.9924, 0.0088, 0.6313], ["Mg", 0.5379, 0.3132, 0.7635], ["O", 0.3326, 0.6765, 0.9601], ["Ta", 0.6679, 0.8942, 0.7128], ["Ta", 0.264, 0.2415, 0.7207], ["Mg", 0.3904, 0.8373, 0.8398], ["O", 0.1514, 0.8437, 0.9606], ["O", 0.9914, 0.1439, 0.9026], ["Ta", 0.7959, 0.4646, 0.6527], ["O", 0.6223, 0.6464, 0.8625], ["O", 0.6059, 0.4648, 0.9155], ["O", 0.7221, 0.7539, 0.7248], ["O", 0.3355, 0.9932, 0.8399], ["O", 0.2523, 0.7981, 0.7796], ["O", 0.9181, 0.4855, 0.856], ["O", 0.9742, 0.4757, 0.6298], ["Mg", 0.6153, 0.5495, 0.8284], ["Ta", 0.6487, 0.7991, 0.8826], ["O", 0.1849, 0.1492, 0.8618], ["Ta", 0.9517, 0.2377, 0.8069], ["Ta", 0.3341, 0.6854, 0.6738], ["O", 0.8457, 0.1608, 0.9598], ["O", 0.2305, 0.5726, 0.7785], ["O", 0.6311, 0.7926, 0.9619], ["O", 0.9414, 0.0477, 0.8178]]}, "definitions": "The barrier for holes is the channel's valence edge less the insulator's, and that for electrons is the insulator's conduction edge less the channel's. By our own rule, the glass's valence edge passes over one filled level for every 20 anions, which in oxides usually puts it 0.2 to 0.7 eV under the highest, and with nitrogen can put it further. Its conduction edge passes over up to as many empty levels that are spread over fewer than ten atoms.", "run_times": ["r²SCAN and HSE06 on the channel's crystal (4 atoms): 11 s on 16 vCPUs (Intel Xeon).", "melt, quench and vibrations of the glass with PET-MAD, 6 runs (104 atoms): 2,149 to 2,491 s each on 4 vCPUs (AMD EPYC).", "r²SCAN relaxation of the glass in the DFT code, 6 runs (104 atoms): 191 to 600 s each on 16 vCPUs (AMD EPYC, Intel Xeon).", "levels of the glass in the DFT code, once with HSE06 and twice with dielectric-dependent PBE0, 6 runs (104 atoms): 211 to 455 s each on 16 vCPUs (AMD EPYC, Intel Xeon).", "melt and quench of the insulator on the channel with PET-MAD, 10 runs (290 atoms): 574 to 5,122 s each on 16 vCPUs (AMD EPYC, Intel Xeon).", "r²SCAN relaxation of the stack in the DFT code, 10 runs (380 atoms): 436 to 2,173 s each on 16 vCPUs (AMD EPYC, Intel Xeon)."]}